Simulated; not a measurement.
{"formula": "Mg4RhIrIn2", "space_group": "P-6m2", "property": "Mössbauer parameters", "of": {"nucleus": "193Ir"}, "method": {"name": "r²SCAN", "program": "dft", "known_error": "These runs use's own PAW data, which differ from the ground state's."}, "notes": ["Spin–orbit coupling is left out, which can move the gradients at and beside Ir and In. In our tests it moved some heavy elements' by next to nothing, and Bi's in Bi₂Se₃ by over half.", "The line was fitted to shifts from −2.26 to +0.26 mm/s, so one outside that range may be further off."], "structure": {"cell": {"a": 4.625, "c": 8.297}, "sites": [["Mg", "2g", 0, 0, 0.329], ["Mg", "2h", "1/3", "2/3", 0.1736], ["Rh", "1a", 0, 0, 0], ["Ir", "1d", "1/3", "2/3", 0.5], ["In", "1e", "2/3", "1/3", 0], ["In", "1f", "2/3", "1/3", 0.5]], "relaxed_in": "r²SCAN", "starting_structure": "a calculated one from the Open Quantum Materials Database"}, "values": {"sites": {"Ir": {"isomer_shift_mm_per_s": 0.28, "quadrupole_splitting_mm_per_s": 0.94, "Vzz_1e21_V_per_m2": 6.11, "asymmetry": 0, "Vzz_axis": "along c (towards a neighbouring Mg)"}}}, "ground_state": {"method": "r²SCAN", "program": "dft", "energy_above_hull_meV_per_atom": 13, "magnetic_order": "none"}, "notes_on_the_results": {"notes": ["The parameters are for atoms at rest. Velocities are for the γ ray of 73 keV. The splitting has the sign of eQVzz, for the ground level's tabulated quadrupole moment Q of +751 mb (Stone, IAEA, INDC(NDS)-0833, 2021).", "At Ir, a coarser mesh of k-points changes the quadrupole splitting by 0.15 mm/s.", "By Löwdin's projections in the DFT code, Ir's d orbitals hold 8.57 electrons, and dxy + dx²−y² − (dxz + dyz)/2 − dz² is −0.10, with z along the axis of Vzz. These counts move charge from anions to cations, so they compare only between sites with like neighbours, and to about 0.03 electron. A positive imbalance makes Vzz more positive, but uneven p orbitals, which aren't counted, often outweigh it.", "The isomer shift is against Ir metal, from the density at the nucleus by a straight line that is fitted to the measured shifts of 7 sites. So few sites make the known error itself unsure, and five of them are complex ions, which we calculated in salts of our own choice."]}, "run_times": {"this_property": ["r²SCAN single point with electric field gradients (8 atoms, 3,000 k-points): 2.1 min on 4 vCPUs (Intel Xeon).", "r²SCAN single point with electric field gradients on a coarser k-mesh as a check (8 atoms, 1,568 k-points): 23 s on 4 vCPUs (Intel Xeon).", "r²SCAN single point (8 atoms, 726 k-points): 25 s on 4 vCPUs (AMD EPYC).", "Together these used 12 vCPU-minutes."]}}